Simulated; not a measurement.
{"series": "Ions by the loss of X from AsF2X, in the gas", "what_changes": "the ligand X", "about": "These values are gathered from the members' own records, and the series may have further members that aren't given here. A pair of members is compared in the methods that have both. The methods disagree on it if two put it in opposite orders, each by more than any stated margin, and it's otherwise too close to tell if one is within that margin. Signs are counted likewise. A percentage is null where the mean size is within the margin. Agreement between methods doesn't show that they're right.", "quantities": [{"quantity": "the threshold at 0 K of dissociative attachment, with the electron on what is lost, in eV", "methods_and_checks": ["A threshold is the least energy that an electron has to bring for the parts at rest, with no barrier or resonance calculated, and a negative one means that the step gives out energy. Single points in PySCF, in a triple-zeta basis with diffuse functions (quadruple zeta for CCSD(T)), on ωB97X-D3(BJ) structures, with a shared spin–orbit shift and, unless the value is vertical, zero-point energy. A member may never have been made. Each ion has the lowest form that any start reached. Other isomers weren't searched for, and may lie lower. Thresholds of attachment aren't checked against measurements."], "members": [{"member": "e⁻ + AsHF2 → AsF2 + H⁻ (X = H)", "ωB97M-V": 2.05, "PBE0-D3(BJ)": 2.16, "r²SCAN-D4": 2.09, "B2GP-PLYP-D3(BJ)": 2.25, "CCSD(T)": 2.16}, {"member": "e⁻ + AsF3 → AsF2 + F⁻ (X = F)", "ωB97M-V": 1.62, "PBE0-D3(BJ)": 1.61, "r²SCAN-D4": 1.67, "B2GP-PLYP-D3(BJ)": 1.57, "CCSD(T)": 1.69}, {"member": "e⁻ + AsF2Cl → AsF2 + Cl⁻ (X = Cl)", "ωB97M-V": -0.11, "PBE0-D3(BJ)": -0.05, "r²SCAN-D4": -0.04, "B2GP-PLYP-D3(BJ)": -0.1, "CCSD(T)": -0.06}, {"member": "e⁻ + AsF2Br → AsF2 + Br⁻ (X = Br)", "ωB97M-V": -0.46, "PBE0-D3(BJ)": -0.37, "r²SCAN-D4": -0.37, "B2GP-PLYP-D3(BJ)": -0.42, "CCSD(T)": -0.44}], "agreement": {"margin": 0.05, "all methods": {"on_each_member's_sign": {"agree": 3, "disagree": 0, "too_close_to_tell": 1}, "on_each_pair's_order": {"agree": 6, "disagree": 0}}, "PBE0-D3(BJ) against ωB97M-V": {"on_each_member's_sign": {"agree": 3, "disagree": 0, "too_close_to_tell": 1}, "on_each_pair's_order": {"agree": 6, "disagree": 0}, "mean_difference": 0.0625, "mean_absolute_difference_as_percent_of_the_mean_size": 6.4, "mean_absolute_difference_in_changes_between_members_as_percent_of_their_mean_size": 4.2}, "r²SCAN-D4 against ωB97M-V": {"on_each_member's_sign": {"agree": 3, "disagree": 0, "too_close_to_tell": 1}, "on_each_pair's_order": {"agree": 6, "disagree": 0}, "mean_difference": 0.0625, "mean_absolute_difference_as_percent_of_the_mean_size": 5.9, "mean_absolute_difference_in_changes_between_members_as_percent_of_their_mean_size": 1.8}, "B2GP-PLYP-D3(BJ) against ωB97M-V": {"on_each_member's_sign": {"agree": 4, "disagree": 0}, "on_each_pair's_order": {"agree": 6, "disagree": 0}, "mean_difference": 0.05, "mean_absolute_difference_as_percent_of_the_mean_size": 7.1, "mean_absolute_difference_in_changes_between_members_as_percent_of_their_mean_size": 8.4}, "CCSD(T) against ωB97M-V": {"on_each_member's_sign": {"agree": 4, "disagree": 0}, "on_each_pair's_order": {"agree": 6, "disagree": 0}, "mean_difference": 0.0625, "mean_absolute_difference_as_percent_of_the_mean_size": 5.9, "mean_absolute_difference_in_changes_between_members_as_percent_of_their_mean_size": 3.1}}}, {"quantity": "the threshold at 0 K of dissociative ionisation, in eV", "methods_and_checks": ["A threshold is the least energy that an electron has to bring for the parts at rest, with no barrier or resonance calculated, and a negative one means that the step gives out energy. Single points in PySCF, in a triple-zeta basis with diffuse functions (quadruple zeta for CCSD(T)), on ωB97X-D3(BJ) structures, with a shared spin–orbit shift and, unless the value is vertical, zero-point energy. A member may never have been made. Each ion has the lowest form that any start reached. Other isomers weren't searched for, and may lie lower. The check that follows covers only the members that are marked as within it. On 16 measured thresholds of dissociative ionisation (of halomethanes, three hydrides and three carbonyls), ωB97M-V is off by a mean of 0.25 eV (2.1%), which passes the limit of 3% that was set beforehand, as do its trends."], "members": [{"member": "e⁻ + AsHF2 → AsF2⁺ + H + 2 e⁻ (X = H)", "ωB97M-V": 11.84, "PBE0-D3(BJ)": 11.89, "r²SCAN-D4": 11.92, "B2GP-PLYP-D3(BJ)": 11.81, "CCSD(T)": 11.9}, {"member": "e⁻ + AsF3 → AsF2⁺ + F + 2 e⁻ (X = F)", "ωB97M-V": 13.98, "PBE0-D3(BJ)": 13.98, "r²SCAN-D4": 14.11, "B2GP-PLYP-D3(BJ)": 13.98, "CCSD(T)": 14.06}, {"member": "e⁻ + AsF2Cl → AsF2⁺ + Cl + 2 e⁻ (X = Cl)", "ωB97M-V": 12.49, "PBE0-D3(BJ)": 12.63, "r²SCAN-D4": 12.68, "B2GP-PLYP-D3(BJ)": 12.46, "CCSD(T)": 12.48}, {"member": "e⁻ + AsF2Br → AsF2⁺ + Br + 2 e⁻ (X = Br)", "ωB97M-V": 11.79, "PBE0-D3(BJ)": 12.04, "r²SCAN-D4": 12.11, "B2GP-PLYP-D3(BJ)": 11.87, "CCSD(T)": 11.84}], "agreement": {"margin": 0.05, "all methods": {"on_each_member's_sign": {"agree": 4, "disagree": 0}, "on_each_pair's_order": {"agree": 5, "disagree": 1}}, "PBE0-D3(BJ) against ωB97M-V": {"on_each_member's_sign": {"agree": 4, "disagree": 0}, "on_each_pair's_order": {"agree": 5, "disagree": 0, "too_close_to_tell": 1}, "mean_difference": 0.11, "mean_absolute_difference_as_percent_of_the_mean_size": 0.9, "mean_absolute_difference_in_changes_between_members_as_percent_of_their_mean_size": 11.6}, "r²SCAN-D4 against ωB97M-V": {"on_each_member's_sign": {"agree": 4, "disagree": 0}, "on_each_pair's_order": {"agree": 5, "disagree": 0, "too_close_to_tell": 1}, "mean_difference": 0.18, "mean_absolute_difference_as_percent_of_the_mean_size": 1.4, "mean_absolute_difference_in_changes_between_members_as_percent_of_their_mean_size": 10.8}, "B2GP-PLYP-D3(BJ) against ωB97M-V": {"on_each_member's_sign": {"agree": 4, "disagree": 0}, "on_each_pair's_order": {"agree": 5, "disagree": 0, "too_close_to_tell": 1}, "mean_difference": 0.005, "mean_absolute_difference_as_percent_of_the_mean_size": 0.3, "mean_absolute_difference_in_changes_between_members_as_percent_of_their_mean_size": 5.0}, "CCSD(T) against ωB97M-V": {"on_each_member's_sign": {"agree": 4, "disagree": 0}, "on_each_pair's_order": {"agree": 5, "disagree": 0, "too_close_to_tell": 1}, "mean_difference": 0.045, "mean_absolute_difference_as_percent_of_the_mean_size": 0.4, "mean_absolute_difference_in_changes_between_members_as_percent_of_their_mean_size": 3.9}}}, {"quantity": "the threshold at 0 K of dissociative attachment, with the electron on what remains, in eV", "methods_and_checks": ["A threshold is the least energy that an electron has to bring for the parts at rest, with no barrier or resonance calculated, and a negative one means that the step gives out energy. Single points in PySCF, in a triple-zeta basis with diffuse functions (quadruple zeta for CCSD(T)), on ωB97X-D3(BJ) structures, with a shared spin–orbit shift and, unless the value is vertical, zero-point energy. A member may never have been made. Each ion has the lowest form that any start reached. Other isomers weren't searched for, and may lie lower. Thresholds of attachment aren't checked against measurements."], "members": [{"member": "e⁻ + AsHF2 → AsF2⁻ + H (X = H)", "ωB97M-V": 1.66, "PBE0-D3(BJ)": 1.67, "r²SCAN-D4": 1.74, "B2GP-PLYP-D3(BJ)": 1.68, "CCSD(T)": 1.73}, {"member": "e⁻ + AsF3 → AsF2⁻ + F (X = F)", "ωB97M-V": 3.8, "PBE0-D3(BJ)": 3.76, "r²SCAN-D4": 3.94, "B2GP-PLYP-D3(BJ)": 3.85, "CCSD(T)": 3.89}, {"member": "e⁻ + AsF2Cl → AsF2⁻ + Cl (X = Cl)", "ωB97M-V": 2.32, "PBE0-D3(BJ)": 2.4, "r²SCAN-D4": 2.5, "B2GP-PLYP-D3(BJ)": 2.33, "CCSD(T)": 2.32}, {"member": "e⁻ + AsF2Br → AsF2⁻ + Br (X = Br)", "ωB97M-V": 1.62, "PBE0-D3(BJ)": 1.82, "r²SCAN-D4": 1.93, "B2GP-PLYP-D3(BJ)": 1.73, "CCSD(T)": 1.68}], "agreement": {"margin": 0.05, "all methods": {"on_each_member's_sign": {"agree": 4, "disagree": 0}, "on_each_pair's_order": {"agree": 5, "disagree": 0, "too_close_to_tell": 1}}, "PBE0-D3(BJ) against ωB97M-V": {"on_each_member's_sign": {"agree": 4, "disagree": 0}, "on_each_pair's_order": {"agree": 5, "disagree": 0, "too_close_to_tell": 1}, "mean_difference": 0.0625, "mean_absolute_difference_as_percent_of_the_mean_size": 3.5, "mean_absolute_difference_in_changes_between_members_as_percent_of_their_mean_size": 11.0}, "r²SCAN-D4 against ωB97M-V": {"on_each_member's_sign": {"agree": 4, "disagree": 0}, "on_each_pair's_order": {"agree": 5, "disagree": 0, "too_close_to_tell": 1}, "mean_difference": 0.178, "mean_absolute_difference_as_percent_of_the_mean_size": 7.6, "mean_absolute_difference_in_changes_between_members_as_percent_of_their_mean_size": 10.1}, "B2GP-PLYP-D3(BJ) against ωB97M-V": {"on_each_member's_sign": {"agree": 4, "disagree": 0}, "on_each_pair's_order": {"agree": 5, "disagree": 0, "too_close_to_tell": 1}, "mean_difference": 0.0475, "mean_absolute_difference_as_percent_of_the_mean_size": 2.0, "mean_absolute_difference_in_changes_between_members_as_percent_of_their_mean_size": 4.6}, "CCSD(T) against ωB97M-V": {"on_each_member's_sign": {"agree": 4, "disagree": 0}, "on_each_pair's_order": {"agree": 5, "disagree": 0, "too_close_to_tell": 1}, "mean_difference": 0.055, "mean_absolute_difference_as_percent_of_the_mean_size": 2.3, "mean_absolute_difference_in_changes_between_members_as_percent_of_their_mean_size": 3.9}}}]}